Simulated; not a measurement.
{"formula": "Cs4PbO4", "space_group": "P2_1/c", "property": "surface energy and band edges", "of": {"face": "(0 0 1)", "termination": "2 Cs, with O at 0.38 Å beneath it as cut"}, "method": {"name": "r²SCAN+rVV10 on a slab, with HSE06 for the band edges that are marked so", "program": "dft", "known_error": "In our tests on ten faces, ionisation energies were on average 0.4 eV off in HSE06 and 0.8 in r²SCAN, and up to 1.1 and 1.7 too low (MgO), and seven faces' affinities 0.3 and 0.4 eV off on average, and up to 0.9 and 1.2; the surface energy is untested."}, "notes": ["The band edges are the crystal's own, and leave out the face's states in the gap.", "The cut breaks 16.2 Cs–O (2.84 to 3.82 Å) bonds per nm², for the two new faces together.", "The slab is bare and stoichiometric. A learned potential (PET-OMat) chose its cut and starting positions, from which r²SCAN+rVV10 relaxed it, with its middle held. A reconstruction may have been missed.", "The remaining notes are on the crystal's structure and ground state.", "The gap in r²SCAN+rVV10 is typically 20 to 30% too narrow, by our tests."], "caution": "Some of these results are doubtful; see the notes after them.", "structure": {"cell": {"a": 11.854, "b": 7.273, "c": 11.62, "beta": 111.54}, "sites": [["Cs", "4e", 0.0682, 0.0759, 0.2119], ["Cs", "4e", 0.1568, 0.6155, 0.0713], ["Cs", "4e", 0.3772, 0.6778, 0.8942], ["Cs", "4e", 0.4161, 0.1818, 0.7852], ["Pb", "4e", 0.2376, 0.1188, 0.9879], ["O", "4e", 0.0727, 0.2271, 0.9787], ["O", "4e", 0.2024, 0.5203, 0.3216], ["O", "4e", 0.3239, 0.5447, 0.6438], ["O", "4e", 0.3523, 0.1581, 0.5001]], "relaxed_in": "r²SCAN+rVV10", "starting_structure": "a calculated one from the Materials Project", "slab": {"atoms": 72, "thickness_A": 21.6, "surface_cell": {"a": 7.27, "b": 11.85, "gamma": 90.0}}}, "values": {"surface_energy_J_per_m2": 0.34, "ionisation_energy_eV": 3.14, "electron_affinity_eV": 0.72, "ionisation_energy_hse06_eV": 3.76, "electron_affinity_hse06_eV": 0.38, "gap_at_face_eV": 2.3, "empty_surface_states_below_conduction_bottom_eV": 0.11, "tensile_surface_stress_averaged_over_directions_N_per_m": 0.5, "outer_atoms_move_out_from_slab_middle_A": {"Cs": {"least": -0.07, "greatest": 0.06}}}, "ground_state": {"method": "r²SCAN+rVV10", "program": "dft", "energy_above_hull_meV_per_atom": 0, "magnetic_order": "none"}, "notes_on_the_results": {"notes": ["The lowest of the face's empty states lies only 0.84 eV under the vacuum level, and so may reach well outside the face.", "The values leave out spin–orbit coupling, which takes the crystal's gap from 2.41 to 2.42 eV, and can move both band edges.", "The remaining notes are on the crystal's structure and ground state.", "Only estimates put some other structures of this formula higher, so one may still be lower. They rest partly on a stored DFT result in the DFT code's r²SCAN, shifted by a fit to the scale of the DFT code's r²SCAN+rVV10, and partly on a structure that a learned potential relaxed, and DFT didn't."]}, "run_times": {"this_property": ["The learned potential PET-OMat, first guess at the structure, which DFT may not use (36 atoms): 14 s on 4 vCPUs (AMD EPYC).", "The learned potential PET-OMat, screening and relaxations of candidate slabs, 4 runs: from 77 s (at most 128 atoms, 1 face) to 14 min (at most 128 atoms, 14 faces) on 16 vCPUs (AMD EPYC), summing to 27 min.", "r²SCAN+rVV10 relaxation in a fixed cell, 10 runs (cell with vacuum): from 22 s (36 atoms, 6 k-points, 6 steps) to 4.0 min (108 atoms, 3 k-points, 9 steps) on 16 vCPUs, summing to 16 min.", "r²SCAN+rVV10 single point, 17 runs: from 10 s (36 atoms, 4 k-points, cell with vacuum) to 3.0 min (108 atoms, 6 k-points, cell with vacuum) on 16 vCPUs, summing to 12 min.", "r²SCAN+rVV10 single point with band energies, 7 runs: from 8 s (36 atoms, 12 k-points, bands at 1 k-point) to 4.8 min (108 atoms, 6 k-points, bands at 11 k-points, cell with vacuum) on 16 vCPUs, summing to 15 min.", "HSE06 single point (36 atoms, 9 k-points): 20 s on 32 vCPUs (AMD EPYC).", "HSE06 single point, 4 runs (cell with vacuum): from 42 s (36 atoms, 4 k-points) to 92 s (72 atoms, 2 k-points) on 16 vCPUs, summing to 4.3 min.", "Together these used 20 vCPU-hours.", "These runs were for 5 cuts of its faces together."]}}